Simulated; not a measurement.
{"material": "amorphous Sr₀.₈Si₀.₂O₁.₂ on 4H-SiC", "family": "amorphous insulators on GaN and silicon carbide", "design": {"channel": "4H-SiC", "host": "Sr", "guest": "Si", "share": 0.2, "nitrogen": 0}, "what": "one cell of amorphous Sr₀.₈Si₀.₂O₁.₂", "formula": "Sr36O54Si9", "method": "Quenched from the melt with the learned potential PET-MAD, which also gave the vibrations, and relaxed with its cell in r²SCAN (our DFT code). The gap with vibrations is from one snapshot, so its difference from the gap at rest is noisy. A gap is at Γ. It passes over one filled level for every 20 anions, and up to as many empty ones that are spread over fewer than ten atoms. Our DFT code is version 0.2.0, and VASP is version 6.6.1, in our patched build r10. PET-MAD gives forces in two ways, as the gradient of its energy and by a quicker direct prediction, which needn't agree with it. This cell was quenched with the gradient, and the glasses in the method's own check against measurements with the direct forces. The optical permittivity is from r²SCAN in VASP.", "check_against_measurements": {"summary": "Barriers for holes were compared with 18 photoemission values from three groups, mostly of simple oxides on GaN. A change of insulator within one group's values was 0.63 eV off, against 1.03 eV for predicting no change, but among the metal oxides alone it was hardly better than predicting no change. Barriers for electrons failed the same check (1.6 eV off, no better than no change), and oxynitrides, the interface's own dipole and the other properties are unchecked.", "properties": {"barrier for holes": {"bar": "missed, with an error in a change of 0.63 eV, where 0.5 was allowed and predicting no change gives 1.03", "least_change_taken_as_resolved": "0.65 eV"}}, "failed": {"barrier for electrons": "an error in a change of 1.63 eV, against a bar of 0.50 and 1.60 for predicting no change"}}, "known_limit": "Against 12 measured cases on GaN and SiC, ten of this method's conduction edges were within about 0.8 eV, as often high as low. MgO's was about 3 eV too low, and that of an oxide of Al and Ti 1.5 eV too high. So a change in the barrier for electrons between insulators was no better than predicting none.", "caveats": ["By our own rule, a cell is partly crystallised if its cations' strongest Bragg peak is over half a perfect crystal's. Glassy ones have 0.15 to 0.4 of it, and some lie between.", "The hybrid's gaps of these glasses can miss those of real films by about 2 eV either way. Silica's is 9.9 eV against a measured 8.9 (Afanas'ev and Stesmans, 2000), and MgO's barriers on GaN are 2.3 eV for holes and 0.1 for electrons, against a measured 1.2 and 2.8 (Supardan and colleagues, 2019)."], "quench_ps": 13.8, "partly_crystallised": false, "density_g_cm3": 4.063, "optical_permittivity_zz": 2.986, "gap_ev": {"r2scan": 3.114, "hse06": 4.098, "dielectric_dependent_pbe0": 5.565, "dielectric_dependent_pbe0_with_vibrations": 5.485}, "cations": {"Si": {"anions_around": 4.0, "median_bond_angstrom": 1.638}, "Sr": {"anions_around": 5.639, "median_bond_angstrom": 2.528}}, "largest_force_left_ev_angstrom": 0.062, "structure_from_learned_potential": {"lattice_angstrom": [[12.097, 0.0, 0.0], [0.0, 12.097, 0.0], [0.0, 0.0, 12.097]], "sites_fractional": [["O", 0.2017, 0.0752, 0.7081], ["Sr", 0.6185, 0.0977, 0.3193], ["O", 0.7067, 0.5052, 0.9081], ["O", 0.5051, 0.6199, 0.3684], ["Sr", 0.1246, 0.4, 0.2862], ["Sr", 0.1781, 0.204, 0.5387], ["O", 0.6707, 0.2052, 0.7323], ["Sr", 0.2447, 0.8979, 0.5996], ["O", 0.405, 0.2288, 0.6387], ["O", 0.9679, 0.4927, 0.8389], ["Sr", 0.5779, 0.3381, 0.6114], ["O", 0.227, 0.4743, 0.6826], ["Sr", 0.1397, 0.5987, 0.8325], ["O", 0.5528, 0.1473, 0.5009], ["O", 0.3203, 0.4704, 0.2309], ["Si", 0.0354, 0.6604, 0.1516], ["Sr", 0.812, 0.7909, 0.5776], ["Sr", 0.8501, 0.6245, 0.9566], ["O", 0.0086, 0.7844, 0.2005], ["Sr", 0.5301, 0.1104, 0.8462], ["O", 0.5112, 0.4855, 0.7294], ["O", 0.6981, 0.7618, 0.0819], ["Sr", 0.4701, 0.3699, 0.2903], ["Si", 0.2207, 0.0792, 0.8415], ["O", 0.2059, 0.7701, 0.7697], ["O", 0.9271, 0.38, 0.3385], ["Sr", 0.7321, 0.8708, 0.9081], ["O", 0.8913, 0.9781, 0.6726], ["O", 0.412, 0.7432, 0.0652], ["Sr", 0.3318, 0.3421, 0.7898], ["Sr", 0.7106, 0.0654, 0.6082], ["O", 0.6312, 0.8785, 0.6149], ["Si", 0.1206, 0.1473, 0.2046], ["O", 0.8274, 0.7359, 0.7806], ["O", 0.1267, 0.9966, 0.892], ["O", 0.8301, 0.4472, 0.6693], ["Sr", 0.0815, 0.7664, 0.3987], ["O", 0.9926, 0.1292, 0.5505], ["O", 0.8999, 0.2256, 0.9367], ["Sr", 0.6887, 0.5888, 0.7256], ["Sr", 0.8391, 0.0931, 0.063], ["Si", 0.6226, 0.5674, 0.4145], ["Si", 0.5214, 0.8913, 0.69], ["O", 0.9041, 0.703, 0.4309], ["O", 0.1978, 0.2086, 0.8812], ["O", 0.5389, 0.8871, 0.8218], ["Sr", 0.6018, 0.2343, 0.084], ["O", 0.0003, 0.0887, 0.1863], ["Sr", 0.8723, 0.5145, 0.4685], ["Sr", 0.9866, 0.1306, 0.7747], ["O", 0.1968, 0.6177, 0.521], ["O", 0.845, 0.9961, 0.4616], ["O", 0.1335, 0.1849, 0.3336], ["Sr", 0.0061, 0.8547, 0.797], ["O", 0.0078, 0.318, 0.7243], ["O", 0.7534, 0.2073, 0.2207], ["O", 0.91, 0.9304, 0.9569], ["Sr", 0.9174, 0.1833, 0.3539], ["Si", 0.44, 0.1191, 0.5708], ["O", 0.0864, 0.67, 0.0247], ["O", 0.92, 0.5893, 0.1476], ["O", 0.2133, 0.0557, 0.1655], ["Si", 0.9583, 0.4404, 0.7133], ["O", 0.7117, 0.5833, 0.3126], ["O", 0.6439, 0.0466, 0.0056], ["Sr", 0.0557, 0.3292, 0.9532], ["O", 0.1362, 0.2601, 0.1292], ["Si", 0.1571, 0.4997, 0.5715], ["Sr", 0.3227, 0.1947, 0.0576], ["O", 0.2992, 0.8257, 0.4056], ["Sr", 0.0699, 0.9278, 0.0729], ["O", 0.045, 0.9085, 0.537], ["O", 0.4643, 0.1764, 0.2145], ["Sr", 0.8181, 0.7481, 0.2542], ["Sr", 0.2794, 0.5941, 0.0811], ["O", 0.5388, 0.9219, 0.2955], ["Sr", 0.3439, 0.8394, 0.8948], ["O", 0.4782, 0.0206, 0.6618], ["Sr", 0.3666, 0.6151, 0.6937], ["O", 0.1648, 0.4013, 0.4832], ["O", 0.6653, 0.637, 0.5221], ["O", 0.3401, 0.0704, 0.498], ["O", 0.027, 0.5167, 0.6204], ["O", 0.34, 0.0427, 0.8943], ["Sr", 0.5146, 0.4698, 0.9389], ["Sr", 0.7862, 0.4189, 0.2087], ["Sr", 0.5475, 0.8951, 0.1027], ["Sr", 0.3425, 0.0031, 0.311], ["O", 0.4661, 0.2779, 0.9366], ["Si", 0.9498, 0.0027, 0.5492], ["Sr", 0.7736, 0.3322, 0.8368], ["O", 0.5846, 0.432, 0.1386], ["O", 0.3101, 0.5233, 0.8997], ["O", 0.4279, 0.8054, 0.6492], ["Sr", 0.5682, 0.629, 0.1616], ["Sr", 0.3037, 0.6264, 0.3543], ["O", 0.6098, 0.4357, 0.4377], ["Sr", 0.505, 0.8068, 0.4487], ["O", 0.1288, 0.6097, 0.2352]]}, "structure_after_r2scan": {"lattice_angstrom": [[12.121, 0.417, -0.151], [0.417, 12.015, 0.36], [-0.151, 0.36, 12.015]], "sites_fractional": [["O", 0.2267, 0.0701, 0.7245], ["Sr", 0.6305, 0.0837, 0.3208], ["O", 0.6899, 0.5194, 0.9034], ["O", 0.5053, 0.6311, 0.3423], ["Sr", 0.1195, 0.4024, 0.2984], ["Sr", 0.181, 0.1975, 0.5451], ["O", 0.6648, 0.2213, 0.7279], ["Sr", 0.2435, 0.9072, 0.5969], ["O", 0.3962, 0.2341, 0.6294], ["O", 0.9658, 0.5015, 0.8447], ["Sr", 0.5506, 0.359, 0.6158], ["O", 0.2352, 0.4803, 0.682], ["Sr", 0.1419, 0.5852, 0.8337], ["O", 0.546, 0.1609, 0.4866], ["O", 0.3151, 0.4501, 0.2577], ["Si", 0.0351, 0.6711, 0.1404], ["Sr", 0.8317, 0.7923, 0.5828], ["Sr", 0.8415, 0.6229, 0.9518], ["O", 0.9981, 0.792, 0.1915], ["Sr", 0.5322, 0.1193, 0.8436], ["O", 0.5007, 0.5218, 0.7185], ["O", 0.699, 0.7727, 0.0671], ["Sr", 0.4819, 0.3533, 0.2976], ["Si", 0.2363, 0.0561, 0.8606], ["O", 0.222, 0.7469, 0.7494], ["O", 0.9233, 0.3751, 0.3404], ["Sr", 0.7571, 0.8933, 0.9023], ["O", 0.8898, 0.9892, 0.6902], ["O", 0.4102, 0.6647, 0.0112], ["Sr", 0.296, 0.3132, 0.7931], ["Sr", 0.7069, 0.0768, 0.613], ["O", 0.6418, 0.8712, 0.6162], ["Si", 0.1249, 0.1477, 0.2139], ["O", 0.8446, 0.7481, 0.7878], ["O", 0.1776, 0.9422, 0.899], ["O", 0.8247, 0.4779, 0.6721], ["Sr", 0.0723, 0.7684, 0.398], ["O", 0.0074, 0.118, 0.5585], ["O", 0.8835, 0.2435, 0.9533], ["Sr", 0.6678, 0.6208, 0.7185], ["Sr", 0.8441, 0.0982, 0.0744], ["Si", 0.6191, 0.568, 0.4002], ["Si", 0.5361, 0.8968, 0.6933], ["O", 0.9012, 0.7035, 0.4264], ["O", 0.1728, 0.171, 0.9038], ["O", 0.5606, 0.89, 0.8259], ["Sr", 0.5992, 0.2405, 0.077], ["O", 0.0082, 0.09, 0.1966], ["Sr", 0.867, 0.5125, 0.4665], ["Sr", 0.9808, 0.1306, 0.8038], ["O", 0.1854, 0.607, 0.5004], ["O", 0.844, 0.008, 0.4749], ["O", 0.1438, 0.1711, 0.3451], ["Sr", 0.0244, 0.845, 0.8058], ["O", 0.9924, 0.3242, 0.735], ["O", 0.7514, 0.2049, 0.2266], ["O", 0.9345, 0.9697, 0.943], ["Sr", 0.9231, 0.1786, 0.3619], ["Si", 0.4435, 0.1271, 0.565], ["O", 0.0821, 0.6871, 0.0129], ["O", 0.9281, 0.5943, 0.1415], ["O", 0.2208, 0.0607, 0.1668], ["Si", 0.9516, 0.4546, 0.7206], ["O", 0.7143, 0.5717, 0.3045], ["O", 0.6558, 0.0539, 0.0054], ["Sr", 0.0524, 0.3334, 0.9634], ["O", 0.1301, 0.2688, 0.1448], ["Si", 0.1505, 0.498, 0.5744], ["Sr", 0.3168, 0.2151, 0.0606], ["O", 0.3064, 0.8191, 0.4211], ["Sr", 0.0862, 0.9336, 0.076], ["O", 0.0317, 0.8901, 0.5612], ["O", 0.4698, 0.1694, 0.2078], ["Sr", 0.8115, 0.7396, 0.2448], ["Sr", 0.2691, 0.5484, 0.0843], ["O", 0.5452, 0.9164, 0.2839], ["Sr", 0.3551, 0.8168, 0.8752], ["O", 0.5019, 0.0327, 0.6612], ["Sr", 0.3484, 0.6387, 0.6375], ["O", 0.1446, 0.3922, 0.5012], ["O", 0.6576, 0.6397, 0.5047], ["O", 0.3476, 0.0676, 0.5014], ["O", 0.0265, 0.5274, 0.6305], ["O", 0.3617, 0.0413, 0.9167], ["Sr", 0.4979, 0.4844, 0.9213], ["Sr", 0.786, 0.4089, 0.2009], ["Sr", 0.5492, 0.917, 0.0828], ["Sr", 0.3535, 0.0137, 0.3126], ["O", 0.459, 0.2854, 0.9236], ["Si", 0.9483, 0.0027, 0.5675], ["Sr", 0.7651, 0.3479, 0.8287], ["O", 0.5765, 0.4286, 0.1343], ["O", 0.2301, 0.4285, 0.9419], ["O", 0.4367, 0.821, 0.6603], ["Sr", 0.5715, 0.6265, 0.1358], ["Sr", 0.3056, 0.6276, 0.3415], ["O", 0.6009, 0.439, 0.4379], ["Sr", 0.5145, 0.8033, 0.4478], ["O", 0.1347, 0.6168, 0.2257]]}, "run_times": ["r²SCAN and HSE06 on the channel's crystal in our DFT code (8 atoms): 8 s on 16 vCPUs (Intel Xeon).", "melt and quench of the insulator on the channel with PET-MAD, 10 runs (279 atoms): 828 to 8,291 s each on 16 vCPUs (AMD EPYC, Intel Xeon).", "r²SCAN relaxation of the stack in our DFT code, 10 runs (375 atoms): 219 to 902 s each on 16 vCPUs (AMD EPYC, Intel Xeon).", "melt, quench and vibrations of the glass with PET-MAD, on its energy's gradient, 6 runs (99 atoms): 2,998 to 3,094 s each on 4 vCPUs (AMD EPYC).", "r²SCAN relaxation of the glass in our DFT code, 6 runs (99 atoms): 210 to 465 s each on 16 vCPUs (AMD EPYC, Intel Xeon).", "levels of the glass in our DFT code, once with HSE06 and twice with dielectric-dependent PBE0, 6 runs (99 atoms): 215 to 635 s each on 16 vCPUs (AMD EPYC, Intel Xeon)."]}